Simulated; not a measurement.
{"formula": "NaCa2CrCl8", "space_group": "P2/m", "property": "effective masses", "method": {"name": "r²SCAN+U+rVV10 without spin–orbit coupling or phonons, as the bare bands' conductivity masses, averaged over each edge's carriers at 300 K", "program": "The DFT code and BoltzTraP2 26.3.1"}, "notes": ["A carrier's mass is the harmonic mean over directions.", "The distance to the next band is the least at one k-point, among the states within 0.1 eV of the edge.", "The moments are held in their order, which a real crystal may have lost at 300 K. Another order, even of nearly the same energy, can halve or double a heavy mass.", "Values are capped at 50 mₑ. A heavier mass is only rough, and the interpolation's noise can make it far too light.", "These masses can depend strongly on the U, and with the same U two codes differed by a quarter in one of our tests. Real carriers in such a crystal may hop as small polarons, which are left out.", "The remaining notes are on the crystal's structure and ground state.", "In our tests on five chlorides and bromides, the gap in r²SCAN with a U was up to 1.5 eV too narrow.", "r²SCAN+U+rVV10 can choose the wrong magnetic order, or give one to a crystal that really has none."], "caution": "Some of these results are doubtful; see the notes after them.", "structure": {"cell": {"a": 5.935, "b": 8.054, "c": 6.205, "beta": 90.23}, "sites": [["Na", "1a", 0, 0, 0], ["Ca", "2l", 0.5, 0.2514, 0.5], ["Cr", "1b", 0, 0.5, 0], ["Cl", "2m", 0.2629, 0, 0.3406], ["Cl", "2n", 0.2335, 0.5, 0.3176], ["Cl", "4o", 0.2249, 0.2881, 0.8516]], "relaxed_in": "r²SCAN+U+rVV10 (U = 1 eV on Cr)", "starting_structure": "a calculated one from the Alexandria database"}, "values": {"electron_mass_mₑ": 21, "electron_masses_by_direction_mₑ": {"at 3° from the normal to the ab plane": 7.8, "along b": "over 50", "at 3° from a": "over 50"}, "electron_density_of_states_mass_mₑ": 9.5, "effective_density_of_conduction_states_at_300_K_per_cm3": 7.4e+20, "distance_to_the_next_conduction_band_of_its_spin_eV": 0.19, "hole_mass_mₑ": 11, "hole_masses_by_direction_mₑ": {"along a": 7.2, "along b": 14, "along c": 15}, "hole_density_of_states_mass_mₑ": 10, "effective_density_of_valence_states_at_300_K_per_cm3": 8.3e+20, "distance_to_the_next_valence_band_of_its_spin_eV": 0.0}, "ground_state": {"method": "r²SCAN+U+rVV10", "program": "dft", "energy_above_hull_meV_per_atom": 54, "magnetic_order": "antiferromagnetic"}, "notes_on_the_results": {"notes": ["Electrons: 7.83 mₑ at 3° from the normal to the ab plane, 96 along b and 130 at 3° from a, with a harmonic mean of 20.5. Their density-of-states mass, with all bands and valleys, is 9.52 mₑ. At the edge's own wavevector, the next band of its spin lies 0.36 eV higher. Among the states within 0.1 eV of the edge, that vertical distance falls to about 0.19 eV.", "The magnetic cell is twice as large as the crystal's primitive cell. That folds the bands, so the next band can be the same one, brought from another wavevector."], "on_the_method": {"known_error": "We have no test on magnets or on bands as narrow as its electrons' and holes', whose masses depend strongly on the functional and the U, and whose real carriers often hop as small polarons."}}, "run_times": {"this_property": ["r²SCAN+U+rVV10 single point with band energies, 5 runs (24 atoms, 72 k-points, spin-polarised): from 43 s (bands at 33 k-points) to 2.2 min (bands at 320 k-points) on 16 vCPUs, summing to 6.4 min.", "BoltzTraP2, band interpolation and Boltzmann transport (24 atoms, 30 bands, 299 irreducible k-points): 8 s on 4 vCPUs (Intel Xeon).", "Together these used 1.7 vCPU-hours."]}}